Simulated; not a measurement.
{"formula": "YCrO4", "space_group": "I4_122", "property": "magnetic ground state among collinear orders", "method": {"name": "r²SCAN+U (U = 1 eV on Cr)", "program": "dft", "known_error": "On oxides and halides with a U in our tests, it told rightly whether a magnet has a net moment or is an antiferromagnet in 158 of 184, missed measured ordered moments by 0.3 μB on average, and gave an order to 10 of 11 that really have none."}, "notes": ["The moments are spins alone, and a site's is that within a sphere whose radius is about 0.4 of its atom's shortest bond.", "With a U, an order of the d orbitals can distort a crystal far more than it really does."], "caution": "Some of these results are doubtful; see the notes after them.", "structure": {"cell": {"a": 7.114, "c": 6.245}, "sites": [["Y", "4a", 0, 0, 0], ["Cr", "4b", 0, 0, 0.5], ["O", "16g", 0.0049, 0.6828, 0.9237]], "relaxed_in": "r²SCAN+U (U = 1 eV on Cr)", "starting_structure": "a measured one from the Crystallography Open Database"}, "values": {"magnetic_order": "ferromagnetic", "kind_of_order_is_decided_in_this_method": true, "net_moment_μB_per_formula_unit": 1.0, "magnetisation_T": 0.15, "site_moments_μB": {"Cr": 0.8}, "list_of_orders": [{"order": "parallel spins", "energy_meV_per_magnetic_atom": 0}, {"order": "spins opposed in 1/4 of the Cr–Cr pairs at 3.88 Å, 1/4 at 5.88 Å and half at 5.92 Å", "energy_meV_per_magnetic_atom": 4.3}, {"order": "spins opposed in 1/4 of the Cr–Cr pairs at 3.88 Å, 3/4 at 5.88 Å and half at 5.92 Å", "energy_meV_per_magnetic_atom": 4.6}, {"order": "spins opposed in half of the Cr–Cr pairs at 3.88 Å, half at 5.88 Å and half at 5.92 Å", "energy_meV_per_magnetic_atom": 7.8}, {"order": "spins opposed in all of the Cr–Cr pairs at 3.88 Å, all at 5.88 Å and none at 5.92 Å", "energy_meV_per_magnetic_atom": 14.8}]}, "measured": ["The measured magnetic order is ferromagnetic, down to 1.8 K, by magnetic susceptibility (Tezuka et al., Journal of Materials Chemistry, 2002).", "A real order can be non-collinear, or repeat over a longer distance than any of the few arrangements that are calculated."], "ground_state": {"method": "r²SCAN+U", "program": "dft", "energy_above_hull_meV_per_atom": 0}, "notes_on_the_results": {"notes": ["By their coarse meshes of k-points, the list's energies can be several meV off.", "The crystal's structure is within 0.1 Å of space group I4_1/amd.", "The crystal's relaxation began in space group I4_1/amd with 12 atoms in the primitive cell, and didn't keep that symmetry.", "This is the lowest state found from 13 collinear starts. The list's distances and energies, per Cr, are from rougher runs with fewer k-points, on the structure relaxed from parallel spins. With the two compared states relaxed and with the full k-points, the best other state of short period lies 4.6 meV per Cr higher. An order that turns over less often, as with two layers up and two down, lies closer to parallel spins, at +4.2 meV per Cr with the full k-points, but isn't counted as the best other state. The list leaves out further states, from +8.6 up.", "The electrons with a U may settle in several states, and this is the lowest that a search found in this cell. The orbitals with a U have less symmetry than the starting structure, and the atoms were free to follow. A run that starts from free atoms' orbitals, with high parallel spins, ends instead in a metal. Before DFT's relaxation, which may have begun from a structure that a learned potential had relaxed, that lies 4 meV per atom above the lowest state that a search of the orbitals finds.", "In our tests on oxides of tetravalent or pentavalent Cr, so narrow a gap in r²SCAN with a U was typically a quarter of HSE06's. So it may be several times too narrow, though the only one that we could set against measurement was too wide."]}}